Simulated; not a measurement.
{"formula": "CaAl2SiO6", "space_group": "Cc", "property": "point defect", "of": {"defect": "Ca vacancy"}, "method": {"name": "HSE06 supercell at one k-point, with the atoms held where r²SCAN left them after a search in PBEsol, and corrected for its size", "program": "VASP 6.6.1, with our DFT code for the band gap and the permittivities, and pydefect 0.10.1 for the correction", "known_error": "This sort of defect wasn't checked systematically, but donors' levels deeper than 0.1 eV were 0.3 eV from measured ones on average, and anion vacancies' 0.5 eV; it binds localised holes less deeply than our study in r²SCAN, by up to 2 eV in the widest gaps."}, "notes": ["Charges from +4 to −2 were calculated, in a supercell of 80 atoms whose images lie 9.6 Å apart. There, at one mean-value k-point, away from Γ, VASP relaxed 59 defect structures with PBEsol, and then, with r²SCAN, the best at each charge that the defect held. A relaxation stops, often at its first step in the second functional, once it is predicted to gain under 4 meV more in the first or 8 meV in the second, and that gain is counted. One that runs out of steps may have up to 50 meV left. The size correction (after Kumagai and Oba) uses a static permittivity of 8.5 to 9.5 by axis.", "Only the nearest neighbours are listed, so longer bonds may be left out.", "The remaining notes are on the crystal's structure and ground state.", "The gap in r²SCAN is typically 20 to 30% too narrow, by our tests."], "caution": "Some of these results are doubtful; see the notes after them.", "structure": {"cell": {"a": 9.631, "b": 8.631, "c": 5.268, "beta": 105.91}, "sites": [["Ca", "4a", 0, 0.1866, 0], ["Al", "4a", 0.0081, 0.4107, 0.5208], ["Al", "4a", 0.2972, 0.402, 0.9695], ["Si", "4a", 0.2223, 0.0963, 0.5418], ["O", "4a", 0.1065, 0.4266, 0.8833], ["O", "4a", 0.1402, 0.2576, 0.4626], ["O", "4a", 0.1626, 0.0111, 0.7714], ["O", "4a", 0.3737, 0.4742, 0.7329], ["O", "4a", 0.3719, 0.2226, 0.0802], ["O", "4a", 0.3973, 0.0898, 0.634]], "relaxed_in": "r²SCAN", "starting_structure": "a calculated one from the Materials Project"}, "values": {"host_band_gap_eV": 6.64, "stable_charges": [2, 1, -1, -2], "further_charges_may_be_stable": true, "transition_levels": [{"charges": "+2/+1", "above_valence_band_eV": 0.46, "below_conduction_band_eV": 6.18}, {"charges": "+1/-1", "above_valence_band_eV": 0.78, "below_conduction_band_eV": 5.86}, {"charges": "-1/-2", "above_valence_band_eV": 1.8, "below_conduction_band_eV": 4.85}]}, "ground_state": {"method": "r²SCAN", "program": "our DFT code", "energy_above_hull_meV_per_atom": 56, "magnetic_order": "none"}, "notes_on_the_results": {"notes": ["VASP then ran HSE06 on five of the defect's structures and on the perfect cell, with the atoms held. Those are the states that were stable in r²SCAN or might become so, and the hybrid hasn't tested any other charge. The valence-band top is the perfect cell's highest level, moved by r²SCAN's step from its k-point to the true top, and the gap of 6.6 eV is HSE06's by our DFT code.", "A hybrid can put a charge's structures and spins in another order than r²SCAN does, and tends to favour bonds between anions. So any other one that r²SCAN had relaxed was to be repeated too, if by r²SCAN's differences of energy it would come within 0.2 eV of being stable in HSE06, within 0.5 eV at a charge that HSE06 hadn't yet run, or within 0.8 eV where it has more such bonds than r²SCAN's choice. That added two runs, at a charge of 0 and −1, but none of them changes the stable states. One further state at a charge of +3 was left out, since r²SCAN holds its carriers only loosely. It may be stable all the same.", "As the Fermi level rises through the gap, the defect's charge goes from +2 to +1, then −1, then −2. (+2/+1) lies 0.46 eV above the valence-band top and 6.18 eV below the conduction-band bottom. (+1/−1) lies 0.78 eV above the valence-band top and 5.86 eV below the conduction-band bottom. It takes more than one electron at once, but there the charge 0 lies 0.08 eV higher, so near that a negative U isn't shown. (−1/−2) lies 1.80 eV above the valence-band top and 4.85 eV below the conduction-band bottom.", "At a charge of −2, its 8 nearest O (at first 2.35 to 2.69 Å away) move by up to 0.2 Å outwards. At a charge of −1, with one unpaired electron and 80% of the atoms' spin on one O, its 8 nearest O (at first 2.35 to 2.69 Å away) move by up to 0.3 Å outwards. At a charge of +1, with one unpaired electron and 91% of the atoms' spin on two O, one O atom nearby moves 1.2 Å, and then has 1 O at 1.39 Å. At a charge of +2, one O atom nearby moves 2.5 Å, into the empty site, and then has 2 O at 1.49 Å.", "At a charge of +1, HSE06 leaves a force of 2.1 eV/Å, net of any in the perfect cell, on an atom, so that state might gain up to some tenths of an eV by relaxing. With self-interaction taken out, the study in r²SCAN traps a hole 2.67 eV from the valence-band top, at a charge of −1. Methods can differ by half an eV or more on such a carrier, even on one structure.", "Where this defect's charge is +2 or +1, an atom has left its site, or a carrier lies some way off, so the defect has no clear centre. The size correction's point charge is then put at whichever of several places, among the defect's parts, makes the correction largest. One point charge describes so extended a defect only roughly, so those energies and their levels are less sure.", "At a charge of +2 and 0 at least one starting structure didn't settle, or rearranged the whole cell, and is left out. At a charge of 0 or above, the vacancy's holes can bond the anions around it in many ways. So further starting structures brought those anions together, or moved one towards the empty site. The most promising new structures, if any, were also relaxed in r²SCAN, and count where it finds them clearly lower. A still lower one isn't ruled out.", "These further numbers aren't settled. Another state at a charge of 0 isn't counted, since a carrier is held only weakly or loosely, and a distortion that wasn't calculated might trap it. If it is counted, then by HSE06's own states, at +2, +1, 0, −1 and −2, (+1/0) lies 0.77 eV above the valence-band top, and (0/−1) lies 0.79 eV above the valence-band top. The energy of so spread a hole depends on the cell. At its one k-point, the perfect crystal's highest filled level lies 0.05 eV below the valence-band top, and the hole gains up to 0.16 eV by exchange with itself.", "In the study in r²SCAN, the last hole at a charge of +2 is bound hardly more deeply, if at all, than one that traps itself in the perfect crystal, which gains 1.09 eV with its self-interaction avoided. So it may belong or pass to the host, and that charge may not be stable. HSE06 often makes so wide a gap too narrow, by a few tenths of an eV or, in the widest, by over 2 eV, so levels may lie further from one edge or both than is given, and one just inside the true gap may be missed.", "The remaining notes are on the crystal's structure and ground state.", "Another structure of this formula, one from the Materials Project in space group C2, lies 36 meV per atom below the crystal."]}, "run_times": {"this_property": ["Our DFT code, r²SCAN single point (20 atoms, 45 k-points): 17 s on 4 vCPUs (Intel Xeon).", "Our DFT code, HSE06 single point with band energies (20 atoms, 30 k-points, bands at 1 k-point): 30 s on 16 vCPUs (AMD EPYC).", "Our DFT code, r²SCAN single point with band energies (20 atoms, 90 k-points, bands at 4 k-points): 17 s on 4 vCPUs (Intel Xeon).", "Our DFT code, r²SCAN DFPT Γ-point phonons, permittivity and Born charges with their ground state (20 atoms, 45 k-points, further k-points of its own for the field's response): 30 s on 16 vCPUs (AMD EPYC).", "pydefect, finite-size charge corrections, 53 runs: 2 to 6 s each on 4 vCPUs, summing to 2.4 min.", "Its runs, timed or not, include those on the perfect crystal, and the semilocal search for the defect's structures."]}}